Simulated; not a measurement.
{"formula": "Pd2InGa", "space_group": "P2_1", "property": "plasma frequency and Fermi velocity", "method": {"name": "r²SCAN", "program": "The DFT code and BoltzTraP2 26.3.1", "known_error": "In our tests on 28 metals, its plasma frequencies missed the measured ones by 13% in the median and were mostly too high, most of all in the magnets Fe and FeSn, at 1.7 and 2.6 times the measured."}, "notes": ["BoltzTraP2 interpolated the bands from 1118 irreducible k-points. The sums over the Fermi surface are at 300 K, without spin–orbit coupling. The plasma frequency is Drude's, unscreened. All electrons are taken to have one mean free path λ, which isn't calculated. Correlations that make electrons heavier are left out."], "values": {"plasma_frequency_eV": 4.85, "rms_fermi_velocity_1e5_m_per_s": 7.18, "resistivity_times_mean_free_path_1e-16_ohm_m2": 15.6, "lowest_plasma_frequency_eV": 4.71, "highest_plasma_frequency_eV": 5.02, "resistivity_times_mean_free_path_along_best_axis_1e-16_ohm_m2": 14.6, "resistivity_times_mean_free_path_along_worst_axis_1e-16_ohm_m2": 16.6}, "structure": {"cell": {"a": 5.066, "b": 5.102, "c": 5.08, "beta": 92.69}, "sites": [["Pd", "2a", 0.134, 0, 0.3754], ["Pd", "2a", 0.3491, 0.7238, 0.9048], ["In", "2a", 0.341, 0.5079, 0.4091], ["Ga", "2a", 0.1617, 0.196, 0.909]], "relaxed_in": "r²SCAN", "starting_structure": "a calculated one from the Open Quantum Materials Database"}, "ground_state": {"method": "r²SCAN", "program": "dft", "energy_above_hull_meV_per_atom": 29, "magnetic_order": "none"}, "notes_on_the_results": {"notes": ["The plasma frequency is 5.02 eV at 19° from [101], 4.81 along b and 4.71 at 19° from [10−1], with a root mean square of 4.85. On their own k-mesh, these sums have 0.29 states per eV and atom at the Fermi level.", "The resistivity times λ is 14.6 × 10⁻¹⁶ Ω m² at 19° from [101], 15.8 along b and 16.6 at 19° from [10−1], with a harmonic mean of 15.6.", "The remaining notes are on the crystal's structure and ground state.", "Another structure of this formula, one from Alexandria in space group P6_3/mmc, lies 19 meV per atom below the crystal."]}, "run_times": {"this_property": ["r²SCAN single point with band energies, 5 runs (8 atoms, 360 k-points): from 23 s to 45 s (both of those: bands at 320 k-points) on 16 vCPUs (Intel Xeon), summing to 3.0 min.", "BoltzTraP2, band interpolation and Boltzmann transport, 3 runs (8 atoms, 4 bands): from 7 s (161 irreducible k-points) to 12 s (1,118 irreducible k-points) on 4 vCPUs (AMD EPYC), summing to 27 s.", "Together these used 51 vCPU-minutes."]}}